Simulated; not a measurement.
{"formula": "La3SbO3", "space_group": "C2/m", "property": "surface energy and band edges", "of": {"face": "(0 1 0)", "termination": "La3SbO3, with La3SbO3 at 2.06 Å beneath it as cut"}, "method": {"name": "r²SCAN on a slab, with HSE06 for the band edges that are marked so", "program": "dft", "known_error": "In our tests on ten faces, ionisation energies were on average 0.4 eV off in HSE06 and 0.8 in r²SCAN, and up to 1.1 and 1.7 too low (MgO), and seven faces' affinities 0.3 and 0.4 eV off on average, and up to 0.9 and 1.2; the surface energy is untested."}, "notes": ["The band edges are the crystal's own, and leave out the face's states in the gap.", "The cut breaks 10.6 La–Sb (3.35 to 3.60 Å) and 8.0 La–O (2.40 to 2.41 Å) bonds per nm², for the two new faces together.", "The slab is bare and stoichiometric. A learned potential (PET-OMat) chose its cut and starting positions, from which r²SCAN relaxed it, with its middle held. A reconstruction may have been missed.", "The values leave out spin–orbit coupling."], "caution": "Some of these results are doubtful; see the notes after them.", "values": {"surface_energy_J_per_m2": 1.08, "ionisation_energy_eV": 2.62, "electron_affinity_eV": 1.62, "ionisation_energy_hse06_eV": 2.7, "electron_affinity_hse06_eV": 1.41, "gap_at_face_eV": 0.23, "filled_surface_states_above_valence_top_eV": 0.25, "empty_surface_states_below_conduction_bottom_eV": 0.52, "tensile_surface_stress_averaged_over_directions_N_per_m": 0.0, "outer_atoms_move_out_from_slab_middle_A": {"La": -0.13, "Sb": -0.03, "O": {"least": -0.31, "greatest": -0.13}}}, "structure": {"cell": {"a": 13.893, "b": 4.123, "c": 12.379, "beta": 118.66}, "sites": [["La", "4i", 0.1192, 0, 0.4442], ["La", "4i", 0.1279, 0, 0.8989], ["La", "4i", 0.3462, 0, 0.7933], ["Sb", "4i", 0.377, 0, 0.317], ["O", "4i", 0.064, 0, 0.2024], ["O", "4i", 0.3104, 0, 0.589], ["O", "4i", 0.3392, 0, 0.9883]], "relaxed_in": "r²SCAN", "starting_structure": "a measured one from the Crystallography Open Database", "slab": {"atoms": 126, "thickness_A": 18.6, "surface_cell": {"a": 12.38, "b": 13.46, "gamma": 64.9}}}, "ground_state": {"method": "r²SCAN", "program": "dft", "energy_above_hull_meV_per_atom": 0, "magnetic_order": "none"}, "notes_on_the_results": {"notes": ["The surface stress isn't converged with thickness: a thinner slab gives -0.2 N/m.", "The remaining notes are on the crystal's structure and ground state.", "At its size, the gap in r²SCAN is typically 20 to 40% too narrow, by our tests, and can be under half the real one."]}, "run_times": {"this_property": ["The learned potential PET-OMat, first guess at the structure, which DFT may not use (14 atoms): 12 s on 4 vCPUs (AMD EPYC).", "The learned potential PET-OMat, screening and relaxations of candidate slabs, 3 runs (at most 128 atoms): from 59 s (1 face) to 7.2 min (16 faces) on 16 vCPUs (AMD EPYC), summing to 9.5 min.", "r²SCAN relaxation in a fixed cell, 7 runs (cell with vacuum): from 30 s (28 atoms, 12 k-points, 6 steps) to 4.8 min (126 atoms, 4 k-points, 7 steps) on 16 vCPUs (AMD EPYC), summing to 16 min.", "r²SCAN single point, 10 runs: from 18 s (28 atoms, 21 k-points, cell with vacuum) to 7.6 min (126 atoms, 9 k-points, cell with vacuum) on 16 vCPUs (AMD EPYC), summing to 19 min.", "r²SCAN single point, 2 runs: 37 s (14 atoms, 126 k-points) and 46 s (28 atoms, 8 k-points, cell with vacuum) on 4 vCPUs (AMD EPYC).", "r²SCAN single point with band energies, 2 runs (cell with vacuum): 52 s (42 atoms, 21 k-points, bands at 21 k-points) and 5.2 min (126 atoms, 9 k-points, bands at 14 k-points) on 16 vCPUs (AMD EPYC).", "r²SCAN single point with band energies, 2 runs (14 atoms, bands at 1 k-point): 19 s (54 k-points) and 25 s (100 k-points) on 4 vCPUs (AMD EPYC).", "HSE06 single point with band energies (14 atoms, 54 k-points, bands at 4 k-points): 42 s on 16 vCPUs (AMD EPYC).", "HSE06 single point, 2 runs (cell with vacuum): 36 min (28 atoms, 8 k-points) and 1.9 h (56 atoms, 5 k-points) on 16 vCPUs (AMD EPYC).", "HSE06 single point (84 atoms, 4 k-points, cell with vacuum): 4.2 h on 32 vCPUs (Intel Xeon).", "Together these used 188 vCPU-hours.", "These runs were for 3 cuts of its faces together."]}}